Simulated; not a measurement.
{"formula": "SrCrO4", "space_group": "I4_1/a", "property": "point defect", "of": {"defect": "C on O's site"}, "method": {"name": "r²SCAN supercell at one k-point, searched from several starting structures in PBEsol, corrected for its size, and set against HSE06's band edges", "program": "VASP 6.6.1, with our DFT code for the band edges and the permittivity, and pydefect 0.10.1 for the correction", "known_error": "Twenty-four acceptors' levels were 0.26 eV from measured ones on average, and mostly too deep; formation energies were 0.5 eV off for Schottky and Frenkel pairs, nearly all in halides, and a like calculation of neutral oxygen vacancies was 0.8 eV off."}, "notes": ["Charges from +4 to −2 were calculated, in a supercell of 60 atoms whose images lie 10.3 Å apart. There, at one mean-value k-point, away from Γ, VASP relaxed 28 defect structures with PBEsol, and then, with r²SCAN, the best at each charge that the defect held. A relaxation stops, often at its first step in the second functional, once it is predicted to gain under 4 meV more in the first or 8 meV in the second, and that gain is counted. One that runs out of steps may have up to 50 meV left. The size correction (after Kumagai and Oba) uses a static permittivity of 8.1 to 12.0 by axis.", "The remaining notes are on the crystal's structure and ground state.", "In a chromate or an alkali metal's vanadate, the gap in r²SCAN can be too wide, as four were by 15 to 23% in our tests."], "caution": "Some of these results are doubtful; see the notes after them.", "values": {"stable_charges": null, "transition_levels": null, "formation_energy_with_fermi_level_at_valence_band_top_eV": null, "formation_energy_with_fermi_level_in_mid_gap_eV": null}, "structure": {"origin_choice": 2, "cell": {"a": 5.189, "c": 12.325}, "sites": [["Sr", "4a", 0, 0.25, 0.125], ["Cr", "4b", 0, 0.25, 0.625], ["O", "16f", 0.1067, 0.0101, 0.6995]], "relaxed_in": "r²SCAN", "starting_structure": "a calculated one from the Open Quantum Materials Database"}, "ground_state": {"method": "r²SCAN", "program": "our DFT code", "energy_above_hull_meV_per_atom": 14, "magnetic_order": "none"}, "notes_on_the_results": {"notes": ["The band edges are HSE06's, by our DFT code, 3.8 eV apart. Aligned by the mean electrostatic potential, HSE06's valence-band top lies 0.68 eV below r²SCAN's, and its conduction-band bottom 0.47 eV above r²SCAN's, whose gap is 2.70 eV with the supercell's settings. Unless it is said below, a deep level stays put while those edges move, so its depth changes by that edge's shift.", "The defect's levels aren't settled, since at a charge of +2 the whole cell rearranged. Started from the same rearrangement, the perfect supercell gains nothing that matters in PBEsol, so the rearrangement is the defect's own, and reaches too far for this cell.", "The study goes on without counting those runs of the defect, so none of the numbers below is settled. As the Fermi level rises through the gap, the defect's charge goes from +4 to +3, then +2, then +1, then 0. (+4/+3) lies 1.38 eV above the valence-band top and 2.47 eV below the conduction-band bottom. (+3/+2) lies 2.02 eV above the valence-band top and 1.83 eV below the conduction-band bottom. (+2/+1) lies 2.59 eV above the valence-band top and 1.26 eV below the conduction-band bottom. (+1/0) isn't settled: at a charge of 0, a further electron may well be held like the one before it, but this method can't show by how much. Whatever that state's energy, the charges +1 and −1 cross 3.82 eV above the valence-band top and 0.03 eV below the conduction-band bottom, so the donor level is at least that deep. It isn't known whether the defect can turn negative.", "At a charge of +1, with one unpaired electron and 67% of the atoms' spin on one Cr, it has 1 O at 1.27 Å, where O had 1 Cr at 1.64 Å (of which 1 Cr is now 1.91 Å away), and lies 1.2 Å off the site, and one Cr atom has moved 0.9 Å away from the defect's site. At a charge of +2, with two unpaired electrons and 75% of the atoms' spin on two Cr, it has 2 O at 1.31 Å, where O had 1 Cr at 1.64 Å (of which 1 Cr is now 1.92 Å away), and lies 1.6 Å off the site, and one Cr atom has moved 0.7 Å away from the defect's site. At a charge of +3, with one unpaired electron and 71% of the atoms' spin on one Cr, it has 2 O at 1.27 to 1.30 Å, where O had 1 Cr at 1.64 Å (of which 1 Cr is now 1.94 Å away), and lies 1.7 Å off the site, and one Cr atom has moved 0.8 Å away from the defect's site. At a charge of +4, it has 2 O at 1.23 to 1.34 Å, where O had 1 Cr at 1.64 Å (of which 1 Cr is now 1.98 Å away), and lies 1.0 Å off the site, and 2 O atoms have moved 2.3 to 2.4 Å towards the defect's site.", "Formation energy, not settled: 4.88 eV with the Fermi level in mid-gap (−2.28 eV at the valence-band top and 7.34 eV or less at the conduction-band bottom), under the conditions of growth that favour the defect most, with chemical potentials, counted from the elements at 0 K, of −2.32 eV for C and −1.71 eV for O, in equilibrium with solid SrCO₃ from the Materials Project and solid SrCr₂O₄ from the Materials Project. Where the energy is below zero, the defect would form until it had moved the Fermi level.", "At a charge of +2 the defect can capture a hole from the valence-band top, which frees 2.02 eV. Its luminescence isn't settled, since its levels aren't, so these numbers are only for information. The atoms then move, by 2.5 amu^½ Å in mass-weighted distance, and give 0.88 eV to phonons, so the emission peaks at 1.14 eV. Of that relaxation, 0.55 eV is the correction for the cell's size, mostly for the ions' polarisation beyond it. The motion and its forces are only those within the cell. By the forces that set off that motion, the phonons' mean energy is 79 meV, and so the Huang–Rhys factor is 11. That makes the band 0.62 eV wide at half its height in the cold, and 0.65 eV at 300 K. The two states' parabolas cross 0.37 eV up, which is the classical barrier to capture without light. Any error in HSE06's gap passes into these energies.", "At a charge of +2 at least one starting structure didn't settle, or rearranged the whole cell, and is left out.", "These further numbers aren't settled. By r²SCAN's own states, at +4, +3, +2, +1, 0, −1 and −2, (+1/−2) lies 0.07 eV below the conduction-band bottom, and (+1/0) lies 0.66 eV inside the conduction band. A carrier in a wide orbital is counted from its band edge there, and moves with it from r²SCAN to HSE06. The energy of so spread an electron depends on the cell. At its one k-point, the perfect crystal's lowest empty level lies 0.07 eV above the conduction-band bottom.", "No charge more positive than +4 was calculated, though it may reach one, so a level may be missing, and the formation energy too high. Each charge's spin was chosen at a k-point that splits degenerate levels, and in PBEsol unless another came close there, so a higher one may be the true one. Only the nearest neighbours are listed, so longer bonds may be left out.", "The remaining notes are on the crystal's structure and ground state.", "The crystal lies 14 meV per atom above another structure of this formula, a measured one (COD 9014695) in space group P2_1/c."]}, "run_times": {"this_property": ["Our DFT code, r²SCAN single point (12 atoms, 75 k-points): 6 s on 4 vCPUs (Intel Xeon 6975P-C).", "Our DFT code, HSE06 single point with band energies (12 atoms, 75 k-points, bands at 2 k-points): 30 s on 16 vCPUs (Intel Xeon).", "Our DFT code, r²SCAN single point with band energies (12 atoms, 128 k-points, bands at 4 k-points): 11 s on 4 vCPUs (Intel Xeon).", "Our DFT code, r²SCAN DFPT Γ-point phonons, permittivity and Born charges with their ground state (12 atoms, 128 k-points, further k-points of its own for the field's response): 23 s on 16 vCPUs (AMD EPYC).", "pydefect, finite-size charge corrections, 32 runs: 1 to 3 s each on 4 vCPUs, summing to 70 s.", "Its runs, timed or not, include those on the perfect crystal, and any on an element, but not those behind its hull of competing phases."]}}